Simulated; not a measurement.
{"property": "energy of a planar fault", "host": "ZnSe", "host_structure": "zinc-blende", "fault": "intrinsic stacking fault on (1 1 1)", "condition": "10×10²⁰ free electrons per cm³", "series": ["The intrinsic stacking fault on (1 1 1) in zinc-blende ZnSe, by free carriers"], "definition": "The energy is the excess over the perfect crystal, for each unit of the fault's area. The carriers have a uniform background of opposite charge in place of dopants, in the neutral crystal's lattice. The smearing weakens their binding, and a deep level can draw only on the carriers of this short cell.", "method": "r²SCAN, with plane waves and PAW, in a periodic cell of 28 atoms with no vacuum, and one fault in its 46 Å. The stacking defines the structure, so none was searched for. The atoms and the cell relaxed along the normal, keeping the threefold symmetry. The plane waves faded out smoothly about a cutoff of 450 eV, with Gaussian smearing of 0.1 eV, and energies are taken to zero width. It was relaxed on 13×13×1 k-points, and its energy is on 25×25×2. The DFT code's search for lower electronic states ran on each final structure, and included magnetic ones. HSE06, PBEsol and LDA repeated it as single points on r²SCAN's structures, at 300, 300 and 300 eV. The structures were scaled by 0.994 for PBEsol and 0.983 for LDA, which brings the pure host to that functional's own volume. HSE06 took the coarser mesh, and its energies add r²SCAN's change from that to the finer one. There is no spin–orbit coupling, and no vibration or temperature. Neighbours are listed out to 2.99 Å, or to 1.22 times the nearest one's distance if that is more.", "known_errors": "Against measured intrinsic, I2 and single Shockley faults in 20 semiconductors, the median error was 10% (6 mJ/m²) in r²SCAN, 11% in HSE06, 18% in PBEsol and 29% in LDA. r²SCAN missed by a factor of 1.7 to 4.6 in ZnO, where it was low, and in GaN, InN, BeO, ZnS and ZnSe, where it was high. Other stackings' energies weren't checked. Cells half as long again moved 14 faults' energies by 1.2 mJ/m² (0.5%) on average, and at most by 9 (2.5%). The effect of strain or of carriers hasn't been checked against measurements.", "fault_energy_mJ_per_m2": {"r2SCAN": 27.3, "HSE06": 20.7, "PBEsol": 27.4, "LDA": 29.7}, "agreement": "The methods agree on the sign. They span 9, or 34% of their mean size.", "at_the_fault_r2SCAN": {"energy_for_each_cell_of_the_plane_meV": 23.7, "area_of_that_cell_ang2": 13.9, "on_the_coarser_mesh_mJ_per_m2": 24.9, "expansion_along_the_normal_ang": 0.016, "layers_by_cubic_or_hexagonal_stacking": "cccccchhcccccc", "nearest_inequivalent_atoms": [{"element": "Se", "height_ang": -3.69, "stacking": "cubic", "neighbours_ang": "4 Zn at 2.454", "bader_charge_e": -0.86}, {"element": "Zn", "height_ang": -2.87, "stacking": "hexagonal", "neighbours_ang": "3 Se at 2.454, 1 Se at 2.461", "bader_charge_e": 0.81}, {"element": "Se", "height_ang": -0.41, "stacking": "hexagonal", "neighbours_ang": "3 Zn at 2.456, 1 Zn at 2.461", "bader_charge_e": -0.86}, {"element": "Zn", "height_ang": 0.41, "stacking": "hexagonal", "neighbours_ang": "4 Se at 2.456", "bader_charge_e": 0.81}, {"element": "Se", "height_ang": 2.87, "stacking": "hexagonal", "neighbours_ang": "4 Zn at 2.455", "bader_charge_e": -0.86}, {"element": "Zn", "height_ang": 3.69, "stacking": "cubic", "neighbours_ang": "4 Se at 2.454", "bader_charge_e": 0.81}]}, "perfect_crystal_r2SCAN": {"space_group": "F-43m (216)", "unstrained_cell_to_which_the_indices_refer": {"a_ang": 5.667, "b_ang": 5.667, "c_ang": 5.667, "alpha": 90.0, "beta": 90.0, "gamma": 90.0}, "bulk_modulus_at_fixed_shape_and_sites_GPa": 65, "unstrained_gap_eV": 1.88, "atoms": [{"element": "Se", "neighbours_ang": "4 Zn at 2.454", "bader_charge_e": -0.85}, {"element": "Zn", "neighbours_ang": "4 Se at 2.454", "bader_charge_e": 0.81}]}, "structure_r2SCAN": {"space_group": "P3m1 (156)", "cell_ang": [[4.007, 0.0, 0.0], [2.003, 3.47, 0.0], [0.0, 0.0, 45.818]], "atoms_ang": ["Zn 0.000 0.000 -0.008", "Se 0.000 0.000 2.446", "Zn 4.007 2.313 3.263", "Se 4.007 2.313 5.717", "Zn 2.003 1.157 6.534", "Se 2.003 1.157 8.988", "Zn 0.000 0.000 9.805", "Se 0.000 0.000 12.259", "Zn 4.007 2.313 13.076", "Se 4.007 2.313 15.530", "Zn 2.003 1.157 16.346", "Se 2.003 1.157 18.801", "Zn 0.000 0.000 19.621", "Se 0.000 0.000 22.083", "Zn 2.003 1.157 22.907", "Se 2.003 1.157 25.365", "Zn 0.000 0.000 26.185", "Se 0.000 0.000 28.636", "Zn 4.007 2.313 29.454", "Se 4.007 2.313 31.907", "Zn 2.003 1.157 32.725", "Se 2.003 1.157 35.179", "Zn 0.000 0.000 35.997", "Se 0.000 0.000 38.450", "Zn 4.007 2.313 39.268", "Se 4.007 2.313 41.721", "Zn 2.003 1.157 42.539", "Se 2.003 1.157 44.993"]}, "notes_on_the_results": {"doubts": ["In HSE06 the DFT code warned of excitonic_instability. That is a numerical caution on a cell with little or no gap, and not a finding."]}, "run_times": ["r²SCAN relaxation of the perfect crystal, in the DFT code (2 atoms): 9 s on 8 vCPUs (AMD EPYC).", "r²SCAN relaxation of a fault, with single points of it and of the perfect crystal, in the DFT code (28 atoms): 385 s on 16 vCPUs (AMD EPYC).", "HSE06 single points on r²SCAN's structures, in the DFT code (28 atoms): 35 s on one H200.", "PBEsol search for the perfect crystal's volume, in the DFT code (2 atoms): 4 s on 8 vCPUs (AMD EPYC).", "PBEsol single points on r²SCAN's structures, in the DFT code (28 atoms): 161 s on 16 vCPUs (AMD EPYC).", "LDA search for the perfect crystal's volume, in the DFT code (2 atoms): 4 s on 8 vCPUs (AMD EPYC).", "LDA single points on r²SCAN's structures, in the DFT code (28 atoms): 156 s on 16 vCPUs (AMD EPYC)."]}